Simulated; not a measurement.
{"formula": "MoNiAs2", "space_group": "P6_3/mmc", "property": "relaxed structure and formation energy", "method": {"name": "r²SCAN", "program": "dft", "known_error": "On compounds other than oxides and halides in our tests, it missed measured formation enthalpies by 0.06 eV per atom and volumes by 1.6% on average. Its competing phases and elements may have used any of our builds. Put on one zero, their energies agreed within 0.13 meV per atom in nine of ten, but about one magnetic run in fifty ended in another state."}, "notes": ["A learned potential took the relaxation's first steps, and DFT finished it. No distortion of lower symmetry was looked for, except any that an order of spins or orbitals brings, so the crystal may be unstable against one.", "The hull is built from a list of measured and predicted phases of these elements, in the same method. Most of those were relaxed by a learned potential and then loosely by DFT, which in a few left the potential's cell as it was.", "In our tests the cohesive energies of 22 transition metals missed by 0.4 eV per atom on average, and a compound carries its elements' errors in proportion.", "The states at the Fermi level are averaged over about 0.1 eV.", "The formation energy is relative to bcc Mo, ferromagnetic fcc Ni and black As (not its usual form).", "Our list of phases has no other structure of this formula, so none was compared."], "structure": {"cell": {"a": 3.482, "c": 11.556}, "sites": [["Mo", "2b", 0, 0, 0.25], ["Ni", "2a", 0, 0, 0], ["As", "4f", "1/3", "2/3", 0.1128]], "relaxed_in": "r²SCAN", "before_relaxation": {"source": "a calculated one, made by putting other elements into a structure from the Materials Project or the Crystallography Open Database and relaxing it with the learned potential PET-OMat", "space_group": "P6_3/mmc", "cell": {"a": 3.516, "c": 11.538}, "sites": [["Mo", "2b", 0, 0, 0.25], ["Ni", "2a", 0, 0, 0], ["As", "4f", "1/3", "2/3", 0.1134]]}}, "values": {"formation_energy_eV_per_atom": -0.316, "energy_above_hull_meV_per_atom": 0, "cohesive_energy_eV_per_atom": 4.32, "band_gap_eV": 0.0, "states_at_fermi_level_per_eV_per_atom": 0.32, "unenhanced_sommerfeld_coefficient_mJ_per_K2_per_mol_of_atoms": 0.76, "density_g_per_cm3": 8.34, "volume_Å3_per_atom": 15.16, "magnetic_order": "none", "dimensions_of_bonding": 3, "is_polar": false, "nearest_neighbours_Å": {"Ni–As": 2.4, "Mo–As": 2.56}, "neighbours": {"Mo": "6 As at 2.56 Å and 2 Ni at 2.89 Å [MoAs₆ trigonal prism]", "Ni": "6 As at 2.40 Å and 2 Mo at 2.89 Å [NiAs₆ octahedron, angles 87 to 93°]", "As": "3 Ni at 2.40 Å and 3 Mo at 2.56 Å"}, "shortest_distances_of_other_pairs_Å": {"Mo–Mo": 3.48, "Ni–Ni": 3.48}, "lowest_mixture_of_other_formulas": [{"formula": "Ni11As8", "space_group": "P4_12_12", "share_of_atoms": 0.432, "formation_energy_eV_per_atom": -0.309, "structure_is_from": "the Materials Project"}, {"formula": "Mo2As3", "space_group": "C2/m", "share_of_atoms": 0.422, "formation_energy_eV_per_atom": -0.299, "structure_is_from": "the Materials Project"}, {"formula": "Mo5As4", "space_group": "I4/m", "share_of_atoms": 0.146, "formation_energy_eV_per_atom": -0.315, "structure_is_from": "the Materials Project"}], "energy_above_that_mixture_meV_per_atom": -10}, "notes_on_the_results": {"notes": ["Through its 6 As, Mo shares faces with 2 Ni, edges with 6 Mo, and corners with 12 Ni. Through its 6 As, Ni shares faces with 2 Mo, edges with 6 Ni, and corners with 12 Mo.", "The relaxed crystal is itself among the listed phases, one built by analogy with a form of MoNiP₂.", "No lower state came from starting with parallel or opposed spins."]}, "run_times": {"relaxation_and_ground_state": ["r²SCAN single point, 9 runs: from 4 s (8 atoms, 300 k-points, light settings) to 30 s (16 atoms, 200 k-points, spin-polarised, light settings) on 4 vCPUs, summing to 1.8 min.", "r²SCAN single point, 2 runs (16 atoms, 150 k-points, spin-polarised, light settings): 8 s each on 16 vCPUs (AMD EPYC).", "r²SCAN relaxation (8 atoms, 484 k-points, 6 steps): 11 s on 4 vCPUs (AMD EPYC 9R45).", "r²SCAN single point with band energies (8 atoms, 484 k-points, bands at 180 k-points): 24 s on 4 vCPUs (Intel Xeon Platinum 8488C).", "Together these used 14 vCPU-minutes."]}}